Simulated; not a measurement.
{"formula": "YMgInS4", "space_group": "Imma", "property": "point defect", "of": {"defect": "Ca on Y's site"}, "method": {"name": "HSE06 supercell at one k-point, with the atoms held where r²SCAN left them after a search in PBEsol, and corrected for its size", "program": "VASP 6.6.1, with our DFT code for the band gap and the permittivities, and pydefect 0.10.1 for the correction", "known_error": "Only two deep acceptors' levels were checked, which were 0.06 and 0.13 eV deeper than measured; it binds localised holes less deeply than our study in r²SCAN, by up to 2 eV in the widest gaps."}, "notes": ["Charges from +1 to −1 were calculated, in a supercell of 56 atoms whose images lie 11.0 Å apart. There, at one mean-value k-point, away from Γ, VASP relaxed nine defect structures with PBEsol, and then, with r²SCAN, the best at each charge that the defect held. A relaxation stops, often at its first step in the second functional, once it is predicted to gain under 4 meV more in the first or 8 meV in the second, and that gain is counted. One that runs out of steps may have up to 50 meV left. The size correction (after Kumagai and Oba) uses a static permittivity of 12.4 to 12.7 by axis.", "Only the nearest neighbours are listed, so longer bonds may be left out.", "The remaining notes are on the crystal's structure and ground state.", "The gap in r²SCAN is typically 20 to 30% too narrow, by our tests."], "caution": "Some of these results are doubtful; see the notes after them.", "values": {"host_band_gap_eV": 1.72, "stable_charges": [0, -1], "further_charges_may_be_stable": true, "transition_levels": [{"charges": "0/-1", "above_valence_band_eV": null, "below_conduction_band_eV": null}]}, "structure": {"cell": {"a": 7.718, "b": 7.772, "c": 10.917}, "sites": [["Y", "4a", 0, 0, 0], ["Mg", "4c", 0.25, 0.25, 0.25], ["In", "4e", 0, 0.25, 0.6317], ["S", "8h", 0, 0.0213, 0.2485], ["S", "8i", 0.2446, 0.25, 0.0089]], "relaxed_in": "r²SCAN", "starting_structure": "a calculated one from the Alexandria database"}, "ground_state": {"method": "r²SCAN", "program": "our DFT code", "energy_above_hull_meV_per_atom": 28, "magnetic_order": "none"}, "notes_on_the_results": {"notes": ["VASP then ran HSE06 on two of the defect's structures and on the perfect cell, with the atoms held. Those are the states that were stable in r²SCAN or might become so, and the hybrid hasn't tested any other charge. The valence-band top is the perfect cell's highest level, moved by r²SCAN's step from its k-point to the true top, and the gap of 1.7 eV is HSE06's by our DFT code.", "As the Fermi level rises through the gap, the defect's charge goes from 0 to −1. (0/−1) isn't settled: at a charge of 0, the study in r²SCAN, with self-interaction taken out, traps its hole, and the hybrid binds it less than that study does, and by under 0.6 eV if at all, on a structure from that study. It isn't known whether the defect can turn positive.", "Counting from the valence-band top, the study from r²SCAN's energies, in the same gap, has (0/−1) at 0.47 eV. That study's energy at a charge of 0 isn't plain r²SCAN's, whose self-interaction tends to spread a carrier. The trapped hole's energy is taken from its orbital, as calculated in the same structure without that carrier.", "At a charge of −1, it has 6 S at 2.76 Å, where Y had 6 S at 2.71 Å.", "With self-interaction taken out, the study in r²SCAN traps a hole 0.47 eV from the valence-band top, at a charge of 0. Methods can differ by half an eV or more on such a carrier, even on one structure.", "These further numbers aren't settled. A state at a charge of 0 isn't counted, since a carrier is bound less than in r²SCAN with its self-interaction taken out. If it is counted, then by HSE06's own states, at 0 and −1, (0/−1) lies 0.19 eV above the valence-band top.", "No starting structure put a second hole into the first one's distortion, so a state with two may lie lower than any here, which would deepen its level or add one."]}, "run_times": {"this_property": ["Our DFT code, r²SCAN single point (14 atoms, 3×3×3 k-mesh): 11 s on 4 vCPUs (Intel Xeon).", "Our DFT code, HSE06 single point (14 atoms, 48 k-points): 53 s on 16 vCPUs (Intel Xeon).", "Our DFT code, r²SCAN single point with band energies (14 atoms, 4×4×4 k-mesh, bands at 4 k-points): 18 s on 4 vCPUs (Intel Xeon).", "Our DFT code, r²SCAN DFPT Γ-point phonons, permittivity and Born charges with their ground state (14 atoms, 4×4×4 k-mesh, 5×5×5 k-mesh for the density and further k-points of its own for the field's response): 68 s on 16 vCPUs (AMD EPYC).", "pydefect, finite-size charge corrections, 13 runs: 2 to 3 s each on 4 vCPUs (Intel Xeon), summing to 27 s.", "Its runs, timed or not, include those on the perfect crystal, and the semilocal search for the defect's structures."]}}